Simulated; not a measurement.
{"formula": "Y16Mg3Ir4Al", "space_group": "R3m", "property": "relaxed structure and formation energy", "method": {"name": "r²SCAN", "program": "dft", "known_error": "On alloys and other crystals with few anions or none in our tests, it missed measured formation enthalpies by 0.05 eV per atom and volumes by 1.5% on average. Its competing phases and elements may have used any of our builds. Put on one zero, their energies agreed within 0.13 meV per atom in nine of ten, but about one magnetic run in fifty ended in another state."}, "notes": ["A learned potential took the relaxation's first steps, and DFT finished it. No distortion of lower symmetry was looked for, except any that an order of spins or orbitals brings, so the crystal may be unstable against one.", "The values with spin–orbit coupling rest on a further run, with no atom moved and the spins started along c. All the others leave it out.", "The hull is built from a list of measured and predicted phases of these elements, in the same method. Most of those were relaxed by a learned potential and then loosely by DFT, which in a few left the potential's cell as it was.", "In our tests the cohesive energies of 22 transition metals missed by 0.4 eV per atom on average, and a compound carries its elements' errors in proportion.", "The states at the Fermi level are averaged over about 0.1 eV.", "A label such as Y1 counts that element's sites, in the structure's order.", "The formation energy is relative to hcp Y (ferromagnetic in r²SCAN, unlike the real metal; the moments lower that metal by about 40 meV per Y atom), hcp Mg, fcc Ir and fcc Al.", "Our list of phases has no other structure of this formula, so none was compared."], "caution": "Some of these results are doubtful; see the notes after them.", "structure": {"cell": {"a": 9.736, "c": 23.644}, "sites": [["Y", "3a", 0, 0, 0], ["Y", "9b", 0.1237, 0.8763, 0.6583], ["Y", "9b", 0.1281, 0.8719, 0.4079], ["Y", "9b", 0.2036, 0.7964, 0.7933], ["Y", "9b", 0.2077, 0.7923, 0.1982], ["Y", "9b", 0.2077, 0.7923, 0.9488], ["Mg", "9b", 0.2297, 0.7703, 0.5356], ["Ir", "3a", 0, 0, 0.2038], ["Ir", "9b", 0.1464, 0.8536, 0.0591], ["Al", "3a", 0, 0, 0.7625]], "relaxed_in": "r²SCAN", "before_relaxation": {"source": "a guess, made by putting other elements into another crystal's structure, and relaxing or resizing it with learned potentials", "space_group": "R3m", "cell": {"a": 9.749, "c": 23.634}, "sites": [["Y", "3a", 0, 0, 0], ["Y", "9b", 0.1246, 0.8754, 0.6571], ["Y", "9b", 0.1279, 0.8721, 0.4071], ["Y", "9b", 0.2023, 0.7977, 0.7937], ["Y", "9b", 0.2064, 0.7936, 0.1972], ["Y", "9b", 0.2082, 0.7918, 0.9491], ["Mg", "9b", 0.2295, 0.7705, 0.536], ["Ir", "3a", 0, 0, 0.2034], ["Ir", "9b", 0.1465, 0.8535, 0.0607], ["Al", "3a", 0, 0, 0.7615]]}}, "values": {"formation_energy_eV_per_atom": -0.48, "energy_above_hull_meV_per_atom": 0, "cohesive_energy_eV_per_atom": 4.78, "band_gap_eV": 0.0, "states_at_fermi_level_per_eV_per_atom": 0.84, "unenhanced_sommerfeld_coefficient_mJ_per_K2_per_mol_of_atoms": 1.97, "density_g_per_cm3": 5.88, "volume_Å3_per_atom": 26.96, "magnetic_order": "ferromagnetic", "kind_of_order_is_decided_in_this_method": false, "net_moment_μB_per_formula_unit": 1.92, "formation_energy_with_spin_orbit_eV_per_atom": -0.473, "band_gap_with_spin_orbit_eV": 0.0, "states_at_fermi_level_with_spin_orbit_per_eV_per_atom": 0.85, "dimensions_of_bonding": 3, "is_polar": true, "nearest_neighbours_Å": {"Y–Ir": 2.81, "Mg–Mg": 3.03, "Mg–Al": 3.06, "Y–Al": 3.23, "Y–Mg": 3.36}, "neighbours": {"Y1": "3 Ir at 2.84 Å, 3 Y at 3.54 Å and 3 Mg at 3.56 Å", "Y2": "1 Al at 3.23 Å, 1 Mg at 3.41 Å, 10 Y at 3.46 to 3.66 Å and 2 Ir at 3.52 Å", "Y3": "2 Ir at 2.82 Å (152° apart), 1 Mg at 3.47 Å, 1 Al at 3.50 Å and 10 Y at 3.60 to 3.74 Å", "Y4": "3 Ir (2 at 2.83 and 1 at 2.85 Å), 9 Y at 3.46 to 3.79 Å, 2 Mg at 3.47 Å and 1 Al at 3.51 Å", "Y5": "2 Mg at 3.36 Å, 2 Ir at 3.45 and 3.51 Å and 10 Y at 3.50 to 3.67 Å", "Y6": "2 Ir at 2.81 Å (153° apart), 2 Mg at 3.57 Å and 10 Y at 3.64 to 3.71 Å", "Mg": "2 Mg at 3.03 Å, 1 Al at 3.06 Å and 9 Y at 3.36 to 3.57 Å [icosahedron]", "Ir1 and Ir2": "9 Y (6 at 2.81 to 2.85 and 3 at 3.45 to 3.52 Å)", "Al": "3 Mg at 3.06 Å and 9 Y (3 at 3.23, 3 at 3.50 and 3 at 3.51 Å) [icosahedron]"}, "lowest_mixture_of_other_formulas": [{"formula": "Y5Ir2", "space_group": "C2/c", "share_of_atoms": 0.467, "formation_energy_eV_per_atom": -0.685, "structure_is_from": "the Materials Project"}, {"formula": "Y9Mg4Ir", "space_group": "P6_3/mmc", "share_of_atoms": 0.367, "formation_energy_eV_per_atom": -0.255, "structure_is_by_analogy": true}, {"formula": "Y8IrAl3", "space_group": "P6_3mc", "share_of_atoms": 0.086, "formation_energy_eV_per_atom": -0.471, "structure_is_from": "our own calculations"}, {"formula": "Y2MgAl", "space_group": "Fm-3m", "share_of_atoms": 0.081, "formation_energy_eV_per_atom": -0.319, "structure_is_from": "the Materials Project"}], "energy_above_that_mixture_meV_per_atom": 0}, "notes_on_the_results": {"notes": ["The relaxed crystal is itself among the listed phases, one built by analogy with a form of Y₁₆Mg₃Ni₄Al.", "The magnetic order is undecided, since the lowest states are too close to rank with confidence. DFT often gives a metal weak moments that the real one lacks, so this one's may not be real."]}, "run_times": {"relaxation_and_ground_state": ["The learned potential PET-MAD, first guess at the structure, which DFT may not use (24 atoms): 16 s on 4 vCPUs (AMD EPYC).", "r²SCAN single point, 2 runs (24 atoms): 50 s (4×4×4 k-mesh, light settings) and 1.9 min (16 k-points, spin-polarised) on 4 vCPUs (Intel Xeon).", "r²SCAN single point, 8 runs: from 18 s (24 atoms, 5×5×5 k-mesh) to 11 min (48 atoms, 32 k-points, spin-polarised, light settings) on 16 vCPUs, summing to 20 min.", "r²SCAN relaxation (24 atoms, 4×4×4 k-mesh, spin-polarised, 5 steps): 86 s on 16 vCPUs (AMD EPYC).", "r²SCAN single point with band energies (24 atoms, 5×5×5 k-mesh, bands at 60 k-points, spin-polarised): 2.4 min on 16 vCPUs (AMD EPYC).", "r²SCAN single point with density of states (24 atoms, 3×3×3 k-mesh, 6×6×6 k-mesh for the density of states, spin-polarised): 34 s on 16 vCPUs (AMD EPYC).", "r²SCAN+SOC single point with density of states (24 atoms, 3×3×3 k-mesh, 6×6×6 k-mesh for the density of states): 1.9 min on 16 vCPUs (AMD EPYC).", "Together these used 7.2 vCPU-hours."]}}